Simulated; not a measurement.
{"formula": "HgIn2Te4", "space_group": "I-42m", "property": "the bulk modulus, at the volume where the RPA's energy is least", "method": {"name": "the RPA on the bulk modulus, starting from the crystal as relaxed in r²SCAN+rVV10", "program": "VASP 6.6.1; our DFT code", "by_quantity": ["bulk modulus: RPA"], "in_general": "Exact exchange plus correlation in the random-phase approximation (RPA), on r²SCAN's orbitals, at five volumes, without vibrations. The ground state's own method gives the curve's shape. Against measurements listed by Goldzak et al. (2022) and Levämäki et al. (2014), it missed on average by 2% for seven simple insulators, 4% for ten nonmagnetic transition metals and 7% for five soft metals. r²SCAN missed by 3, 8 and 6%. VASP gives the exchange and correlation energies, or our DFT code for a soft metal, and in a check the other repeats them. Our own scripts choose the cells, combine and extrapolate the runs, and fit the curve.", "caveats": ["The error is judged from the energies' scatter and their changes with the settings, and from the error of the volume, on which a modulus depends steeply. It leaves out the RPA's own error.", "Two orderings of Hg and In have been reported. This is the one in I-42m, and the one in I-4 is calculated apart."]}, "notes": ["The error is judged from the energies' scatter and their changes with the settings, and from the error of the volume, on which a modulus depends steeply. It leaves out the RPA's own error. The calculations went as far as 27 k-points."], "values": {"bulk_modulus_by_the_RPA_in_GPa": 31}, "structure": {"cell": {"a": 6.217, "c": 12.663}, "sites": [["Hg", "2a", 0, 0, 0], ["In", "4d", 0, 0.5, 0.25], ["Te", "8i", 0.2794, 0.2794, 0.1131]], "relaxed_in": "r²SCAN+rVV10", "starting_structure": "a guess, made by ordering Hg and In as in a defect stannite, in the cell of an entry of the Crystallography Open Database"}, "notes_on_the_results": {"notes": ["VASP calculated the energy by the RPA, with exact exchange, on r²SCAN's orbitals, at 28.62, 31.63, 34.96, 38.63 and 42.70 Å³ per atom. The cell's shape changes as it does under a slight pressure in r²SCAN+rVV10. At each volume, r²SCAN+rVV10 relaxed the atoms.", "Bulk modulus by the RPA: 31 ± 3 GPa, at zero pressure and without vibrations. That is at 34.82 Å³ per atom, where its energy is least.", "From the same cells r²SCAN+rVV10 gives 30 GPa, at its own 34.96 Å³ per atom. The two methods' own moduli differ by no more than the error, so this doesn't settle which is the larger.", "At those volumes the RPA's energy lies 161, 34, 0, 33 and 111 meV per atom above the lowest of them, and r²SCAN+rVV10's figures are 167, 37, 0, 29 and 105.", "r²SCAN+rVV10's curve is scaled and tilted to fit the RPA's energies, which scatter about it by 0.9 meV per atom. The symmetry is kept, so nothing here tests whether the crystal is stable."], "on_the_method": {"uncertainty_of_the_calculation": {"bulk modulus": "2.5 GPa"}}}, "run_times": {"this_calculation": ["Our DFT code, r²SCAN+rVV10 relaxation in a fixed cell, 5 runs (7 atoms, 147 k-points): from 11 s (1 step) to 56 s (3 steps) on 16 vCPUs, summing to 2.6 min.", "Our DFT code, r²SCAN+rVV10 relaxation in a fixed cell, 2 runs (7 atoms, 147 k-points): 58 s (4 steps) and 96 s (3 steps) on 4 vCPUs (Intel Xeon)."]}}